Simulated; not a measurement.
{"step": "CH3CCCCH2* → CH2CCCCH2* + H*", "face": "CsCl-type RuSi(110)", "about": "Part of a network of reactions for the thermal atomic layer deposition of RuSi on itself. The slab was cut from the crystal at rev-vdW-DF2's lattice (a = 2.931 Å), and is 6.3 Å thick, with its lowest 50% of atoms held and Ru and Si outermost. In rev-vdW-DF2 it had the lowest surface energy of 8 endings of 5 low-index faces that aren't polar, each in its smallest cell, at chemical potentials midway between those of the film's equilibria with its two neighbouring solids. In rev-vdW-DF2's tests of this slab with Cl, CO and an adatom, a finer k-mesh than the energies' moved an energy of adsorption by up to 0.03 eV (1.5%), a wider cell (where the site was the same) by 0.02 eV (1.1%), and more held layers by 0.04 eV (2.2%), where the percentages are of those energies' mean size. The film is taken to be this form of the crystal, though it may grow in another, or be amorphous.", "method": "Plane-wave PAW DFT in our DFT code. rev-vdW-DF2 made the structures and vibrations, from starts that learned potentials proposed, and r²SCAN+rVV10, optB88-vdW and RPBE are single points on those structures. optB88-vdW is close kin to rev-vdW-DF2, so their agreement shows little, and RPBE has no dispersion, so it binds large fragments too weakly. A star marks what is adsorbed. Each fragment is alone in its cell on a clean face, where a film that grows is crowded and rough. Energies are electronic, with no zero-point energy unless they say so. The slab is Ru32Si32, with its lowest 32 atoms held, in a cell of 0.97 nm² by 22.5 Å, with a dipole correction. Its k-mesh is 2×2 shifted for structures and 3×3 for energies, which are extrapolated from a Gaussian smearing of 0.2 eV. Each energy had a search for lower electronic states. rev-vdW-DF2's also tested for a magnet, and the other methods have spin only where it found one. Wavenumbers are with the slab held still, so by the reduced mass the stretch of a bond to one of its atoms is too low, by up to about half where that atom is much the lighter. Reactants and products are each at their lowest found, and apart, from runs that aren't among those timed here. Atoms count as bonded within 1.22 times the sum of their covalent radii plus 0.1 Å, and hollows of different stacking aren't told apart.", "search": "The learned potential PET-MAD began 18 scans and 40 guesses with the bonds half made, and refined the lowest, which it also tried at 24 other places. Another learned potential climbed from 32 copies of the lowest tops. DFT tried 4 of the lowest paths, and a lower one may exist. Moves between sites and conformers are taken to be faster than the step. One calculator jumped between all these structures, which is the likely cause of any warning on its trajectory's energy.", "known_errors": ["Against 15 barriers of small molecules on Ru, Rh, Ir and NiAl, derived from measurements (three are those of functionals that match molecular beams, one of them RPBE), the mean absolute error was 0.41 eV (46% of the mean size) in rev-vdW-DF2, 0.50 (55%) in r²SCAN+rVV10, 0.35 (39%) in optB88-vdW and 0.16 (18%) in RPBE. On average rev-vdW-DF2 put the 7 from the gas 0.56 eV (77%) too low, the 5 splittings on the surface 0.29 eV (31%) too low and the 3 recombinations 0.28 eV (22%) too high. In rev-vdW-DF2, 29 differences between them of over 0.2 eV (0.87 on average) were 58% off, and 86% had the right sign. So rev-vdW-DF2 missed our pass mark (0.2 eV and 25%, with differences under 50% off and 85% right in sign). RPBE met it. Trends between faces are barely tested. No measured case had a halogen, a precursor or a large ligand, or was on Mo or a silicide.", "A random 162 steps were searched again on PET-MAD alone, about three times as hard and from another seed. In rev-vdW-DF2 its top was over 0.1 eV lower (about 14% of a typical barrier) in 24, and that much higher in 11. Only 10 of the lower ones were converged saddles that lead to the products, and those were at most 0.5 eV lower.", "As a test of the program alone, VASP made r²SCAN+rVV10 single points on the same structures for 1099 steps of smaller fragments without spin. Its barriers differed from our DFT code's by a mean 0.004 eV (0.6% of their mean size), and by at most 0.03."], "outcome": "The top is a saddle that was converged on DFT's forces, with a negative curvature along its mode. DFT relaxations from its two sides gave the structures before and after it. Those could stop at 0.05 eV/Å, so either may be a shelf and no true minimum.", "top_above_the_reactants_eV": {"rev-vdW-DF2": 0.78, "r²SCAN+rVV10": 0.78, "optB88-vdW": 0.89, "RPBE": 0.94, "range": "0.16 eV, 19% of their mean size (0.11 eV without RPBE)"}, "reaction_energy_eV": {"rev-vdW-DF2": 0.32, "r²SCAN+rVV10": 0.28, "optB88-vdW": 0.38, "RPBE": 0.49, "range": "0.21 eV, 57% of their mean size (0.10 eV without RPBE)", "signs": "agree"}, "rates": {"about": "By transition-state theory, at kT/h over the highest in free energy of the top and the two sides, with no tunnelling, diffusion or count of equivalent paths. Where two fragments meet, a constant is per site, and is to be multiplied by both coverages. The adsorbate's atoms vibrate harmonically on a rigid slab, with imaginary modes and those under 50 cm⁻¹ raised to that, which understates the entropy of what is loosely bound.", "°C": [200, 300, 400], "forward": {"rev-vdW-DF2_zero_point_change_to_the_top_eV": -0.14, "rev-vdW-DF2_prefactor_over_the_top_at_300_°C_per_s": "3.4e+12", "log10_rate_constant_per_s": {"rev-vdW-DF2": [5.7, 6.9, 7.8], "r²SCAN+rVV10": [5.7, 6.9, 7.8], "optB88-vdW": [4.5, 6.0, 7.0], "RPBE": [4.0, 5.5, 6.6], "range": [1.7, 1.4, 1.2], "range_without_RPBE": [1.2, 0.9, 0.8]}}, "backward": {"rev-vdW-DF2_zero_point_change_to_the_top_eV": 0.02, "rev-vdW-DF2_prefactor_over_the_top_at_300_°C_per_s": "3.2e+12", "log10_rate_constant_per_s": {"rev-vdW-DF2": [7.3, 8.2, 8.8], "r²SCAN+rVV10": [6.9, 7.9, 8.6], "optB88-vdW": [6.9, 7.8, 8.5], "RPBE": [7.4, 8.3, 8.9], "range": [0.5, 0.5, 0.4], "range_without_RPBE": [0.4, 0.4, 0.3]}}}, "in_rev-vdW-DF2": {"apart": {"CH3CCCCH2*": "C to 1 Ru; C to 2 Ru; C to 1 Ru and 1 Si (×2)", "CH2CCCCH2*": "C to 1 Ru (×3); C to 1 Ru and 1 Si; C to 2 Ru and 1 Si", "H*": "H to 1 Ru"}, "along_the_path": {"before": {"eV_against_the_top_on_the_structures_mesh": -0.81, "parting_C7–H10_Å": 1.1, "bonded": "C to 1 Ru; C to 2 Ru; C to 1 Ru and 1 Si (×2)"}, "top": {"eV_against_the_top_on_the_structures_mesh": 0.0, "parting_C7–H10_Å": 1.68, "bonded": "C to 1 Ru (×2); C to 2 Ru; C to 1 Ru and 1 Si (×2); H to 1 Ru"}, "after": {"eV_against_the_top_on_the_structures_mesh": -0.15, "parting_C7–H10_Å": 2.32, "bonded": "C to 1 Ru (×2); C to 2 Ru; C to 1 Ru and 1 Si (×2); H to 1 Ru"}}, "at_the_top": {"bonds_to_the_slab_Å": {"C1–Ru(s)": [2.4], "C4–Ru(s)": [2.08, 2.33], "C5–Si(s)": [1.92], "C5–Ru(s)": [2.14], "C6–Si(s)": [1.88], "C6–Ru(s)": [2.29], "C7–Ru(s)": [2.33], "H10–Ru(s)": [1.64]}, "own_bonds_Å": {"C1–C4": 1.38, "C4–C5": 1.43, "C5–C6": 1.45, "C6–C7": 1.46}, "bader_charge_e": -1.71, "bader_charges_e": {"C1": -0.07, "C4": -0.29, "C5": -0.67, "C6": -0.74, "C7": -0.09}, "work_function_eV": {"clean": 5.14, "with_it": 4.39}, "d_band_centre_of_the_bonded_atoms_when_clean_eV": -1.33, "largest_move_of_a_slab_atom_Å": 0.31, "wavenumbers_cm-1": "704i 171 189 222 281 334 352 394 407 433 477 601 662 720 796 856 871 1008 1032 1069 1139 1252 1397 1411 1519 1916 2969 3015 3045 3099", "structure_Å": "C1 0.00 0.00 2.30; H2 0.30 -0.76 3.03; H3 -1.01 0.40 2.40; C4 0.99 0.69 1.63; C5 2.40 0.63 1.40; C6 3.23 1.81 1.32; C7 3.31 3.05 2.10; H8 2.52 3.19 2.85; H9 4.31 3.25 2.51; H10 2.95 4.61 1.62; Ru(s) 0.01 -0.62 -0.02; Ru(s) 1.41 1.82 -0.07; Si(s) 2.76 -0.72 0.09; Si(s) 4.50 1.60 -0.05; Ru(s) 3.26 4.19 0.06"}}, "run_times": ["a search for a fragment's poses with the learned potential PET-MAD (74 atoms): 382 s on 16 vCPUs (Intel Xeon).", "a search for a step's saddles with the learned potential PET-MAD (74 atoms): 878 s on 16 vCPUs (Intel Xeon).", "rev-vdW-DF2 search for a saddle and its ends in our DFT code, with the learned potential PET-MAD choosing the steps, 2 runs (74 atoms): 222 to 395 s each on 16 vCPUs (AMD EPYC).", "rev-vdW-DF2 relaxation of a slab in our DFT code (64 atoms): 22 s on 16 vCPUs (AMD EPYC).", "rev-vdW-DF2 single point on a slab in our DFT code, with a search for lower electronic states, 3 runs (64 to 74 atoms): 13 to 155 s each on 16 vCPUs (AMD EPYC).", "r²SCAN+rVV10 single point on a slab in our DFT code, with a search for lower electronic states, 2 runs (64 to 74 atoms): 57 to 79 s each on 16 vCPUs (AMD EPYC).", "optB88-vdW single point on a slab in our DFT code, with a search for lower electronic states, 2 runs (64 to 74 atoms): 25 to 112 s each on 16 vCPUs (AMD EPYC, Intel Xeon).", "RPBE single point on a slab in our DFT code, with a search for lower electronic states, 2 runs (64 to 74 atoms): 15 to 38 s each on 16 vCPUs (AMD EPYC, Intel Xeon).", "searches for saddles and their ends with a learned potential, and not DFT (74 atoms): 16 s on one shared H100.", "rev-vdW-DF2 force constants of an adsorbate by finite differences in our DFT code, 2 runs (74 atoms): 302 to 457 s each on 16 vCPUs (AMD EPYC, Intel Xeon)."]}